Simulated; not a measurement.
{"material": "Pm-3m LaPd₃(100) on I4/mmm TiGa₃(001)", "family": "joints between two conductors", "design": {"substrate": "TiGa3", "film": "LaPd3", "fit": 1}, "method": "One abrupt interface between two stoichiometric slabs in vacuum, at 0 K, with the film strained to the substrate. Indices are on the axes of each space group's standard setting. Each crystal was relaxed beforehand in r²SCAN+rVV10 in VASP. The learned potential PET-MAD ranked its faces and endings, and with D3 chose the arrangement, and but for magnetic metals and some other magnets set the film's thinning and inner displacements and each slab's far face, which DFT holds as they are. r²SCAN+rVV10 in our DFT code (PAW, 480 eV, dipole correction) relaxed up to 6 Å on each side of the interface, and the same atoms of each slab alone, for up to three pairs of endings. The values are those of the pair with the highest work of separation less the cost of its two cuts, which is the potential's less what the bare slabs gain in DFT.", "check_against_measurements": {"summary": "The works were compared with published values for 30 pairs. The 6 pairs of solid elements, whose values rest on estimated surface energies, were 0.27 J/m² off (root mean square), but the 24 of a metal on a carbide, nitride or boride, mostly measured as liquid drops and then raised by 28% (the median by which the solid metals' calculated surface energies exceed their liquids' measured surface tensions), were 1.3 J/m² too high on average, and their differences hardly beat predicting none (1.15 against 1.26 J/m²). The work functions of 41 faces, nearly all of elements, were 0.31 eV off, and 0.11 eV too low on average. Works between other compounds, and the distance, are unchecked. About a fifth of the library was added after this comparison: most of its magnets, ordered alloys and semimetals, every crystal of over 24 atoms, and those with Pr, Nd or a noble gas.", "properties": {"work of separation": {"bar": "missed, with an error in a change of 1.18 J/m², against a bar of 0.45 and 1.44 for predicting no change", "least_change_taken_as_resolved": "1.45 J/m²"}, "contact potential": {"bar": "missed, with an error in a change of 0.41 eV, against a bar of 0.30 and 0.82 for predicting no change", "least_change_taken_as_resolved": "0.45 eV"}}}, "warnings": ["Nothing tests how far the two crystals would react in time, or whether this interface could be grown. Other faces, endings or oxygen contents can give very different values."], "substrate": {"formula": "TiGa3", "space_group": "I4/mmm", "lattice_lengths_A": [3.751, 3.751, 8.709], "face": "(001)", "cells_in_the_ending": 1, "outer_planes_before_relaxing": "Ga₂, TiGa at 2.2 Å", "on_the_relaxed_bare_face": "each element's outermost atom lies at a depth of 0.0 Å for Ga and 2.2 Å for Ti", "bare_work_function_eV": 4.62}, "film": {"formula": "LaPd3", "space_group": "Pm-3m", "lattice_lengths_A": [4.184, 4.184, 4.184], "face": "(100)", "cells_in_the_ending": 1, "outer_planes_before_relaxing": "Pd₂, LaPd at 2.1 Å", "on_the_relaxed_bare_face": "each element's outermost atom lies at a depth of 0.0 Å for Pd and 1.9 Å for La", "note": "The lattice lengths are the unstrained crystal's, and the bare levels the strained film's.", "bare_work_function_eV": 4.71}, "fit": "4 cells of LaPd₃(100) on 5 of TiGa₃(001), with [001] along [120], in 70.3 Å² and 108 atoms; the film is strained by +0.2% and +0.2% in the plane and −0.1% along its normal", "values": {"work_of_separation_J_per_m2": 3.71, "shortest_distance_across_A": 2.5, "contact_potential_eV": 0.1}, "standard_errors": {"work_of_separation_J_per_m2": 0.03, "contact_potential_eV": 0.14, "shortest_distance_across_A": 0.03}, "definitions": {"work_of_separation_J_per_m2": "The energy to part the interface into two relaxed slabs, with the film still strained.", "shortest_distance_across_A": "The shortest distance between an atom of the substrate and one of the film.", "contact_potential_eV": "The film's work function less the substrate's, on the bare faces that join.", "standard_errors": "Rough allowances for tied endings, a field in a slab, charge in r²SCAN's bands or a semimetal's gap on the k-mesh. They aren't statistical, and leave out the method's own error."}, "search": ["the learned potential PET-MAD, with D3's dispersion, relaxed 32 placings of 4 pairs of endings, and has a work of separation of 3.70 J/m² for this one", "TiGa₃ ends, before relaxing and in one cell of its face, in Ga₂, TiGa at 2.2 Å", "LaPd₃ ends, before relaxing and in one cell of its face, in Pd₂, LaPd at 2.1 Å"], "other_endings": ["in the same DFT with TiGa₃ ending in TiGa, Ga₂ at 2.2 Å, which ranks 0.07 J/m² behind: contact potential +0.37 eV and work of separation 3.65 J/m², with a bare work function of 4.34 eV for TiGa₃ and Pd–Ga nearest across (its joined cell's furthest atom, of Pd, moved 0.91 Å)", "another pair of endings ties with the first, in this ranking or in the potential's alone, so its values could have come first"], "bonding": "shortest distance across 2.50 Å (Pd–Ga, the film's atom first); contacts within 1.17 times their covalent radii and 0.7 Å of both atoms' shortest: Pd–Ga 45.5 per nm² at 2.50–2.92 Å", "structure": {"cell_A": [[3.751, 7.501, 0.0], [-7.501, 3.751, 0.0], [0.0, 0.0, 38.4]], "symbols": "Ti Ga Ga Ga Ti Ga Ga Ga Ti Ga Ga Ga Ti Ga Ga Ga Ti Ga Ga Ga Ti Ga Ga Ga Ti Ga Ga Ga Ti Ga Ga Ga Ti Ga Ga Ga Ti Ga Ga Ga Ti Ga Ga Ga Ti Ga Ga Ga Ti Ga Ga Ga Ti Ga Ga Ga Ti Ga Ga Ga La Pd Pd Pd La Pd Pd Pd La Pd Pd Pd La Pd Pd Pd La Pd Pd Pd La Pd Pd Pd La Pd Pd Pd La Pd Pd Pd La Pd Pd Pd La Pd Pd Pd La Pd Pd Pd La Pd Pd Pd", "substrate_atoms": 60, "positions_from_the_learned_potential_A": [[-1.87, 5.61, 7.72], [0.0, 7.49, 7.4], [-1.87, 7.5, 9.81], [0.0, 5.62, 9.81], [0.0, 7.5, 12.06], [-1.87, 5.62, 11.94], [0.0, 5.64, 14.18], [-1.89, 7.51, 14.18], [-1.88, 5.63, 16.31], [-0.01, 7.52, 16.28], [-1.86, 7.46, 18.44], [-0.04, 5.61, 18.43], [-1.87, 9.37, 7.72], [-3.75, 3.74, 7.4], [-5.62, 3.75, 9.81], [0.0, 9.37, 9.81], [-3.75, 3.75, 12.06], [-1.87, 9.37, 11.94], [-0.0, 9.38, 14.18], [-5.62, 3.75, 14.17], [-1.88, 9.38, 16.37], [-3.75, 3.74, 16.27], [-5.6, 3.76, 18.37], [-3.71, 1.88, 18.68], [-5.62, 5.61, 7.72], [-3.75, 7.49, 7.4], [-5.62, 7.5, 9.81], [-3.75, 5.62, 9.81], [-3.75, 7.5, 12.06], [-5.62, 5.62, 11.94], [-3.75, 5.62, 14.18], [1.87, 3.75, 14.19], [-5.63, 5.62, 16.37], [-3.77, 7.49, 16.27], [-5.63, 7.49, 18.67], [-3.71, 5.64, 18.42], [1.88, 5.61, 7.72], [-3.75, 11.24, 7.4], [1.88, 7.5, 9.81], [-3.75, 9.37, 9.81], [-3.75, 11.25, 12.06], [1.88, 5.62, 11.94], [-3.76, 9.37, 14.17], [1.86, 7.51, 14.17], [1.87, 5.63, 16.37], [-0.0, 0.0, 16.18], [1.85, 7.49, 18.37], [-3.74, 9.35, 18.37], [-1.87, 1.86, 7.72], [0.0, 3.74, 7.4], [-1.87, 3.75, 9.81], [0.0, 1.87, 9.81], [0.0, 3.75, 12.06], [-1.87, 1.87, 11.94], [0.0, 1.88, 14.17], [-1.87, 3.75, 14.18], [-1.87, 1.87, 16.37], [0.01, 3.76, 16.28], [-1.88, 3.79, 18.4], [-0.03, 1.91, 18.39], [-3.7, 1.91, 31.0], [-0.89, 2.84, 30.61], [-2.76, 3.78, 28.8], [-1.83, 0.97, 28.8], [-3.71, 1.9, 26.67], [-0.89, 2.84, 26.69], [-2.77, 3.81, 24.6], [-1.81, 0.95, 24.62], [-3.72, 1.9, 22.54], [-0.91, 2.83, 22.73], [-3.51, 3.91, 20.31], [-1.64, 1.57, 20.29], [-1.83, 5.66, 31.0], [0.99, 6.59, 30.61], [-0.89, 7.53, 28.8], [0.05, 4.72, 28.8], [-1.83, 5.65, 26.67], [0.98, 6.59, 26.69], [-0.89, 7.5, 24.6], [0.02, 4.72, 24.6], [-1.83, 5.64, 22.3], [0.99, 6.59, 22.71], [-0.2, 7.34, 20.32], [-0.17, 3.93, 20.3], [-7.45, 3.78, 31.0], [-4.64, 4.72, 30.61], [-6.51, 5.65, 28.8], [-5.58, 2.84, 28.8], [-7.46, 3.78, 26.67], [-4.64, 4.72, 26.69], [-6.53, 5.64, 24.61], [-5.6, 2.86, 24.61], [-7.45, 3.75, 22.32], [-4.64, 4.75, 22.7], [-5.86, 5.4, 20.23], [-2.07, 9.59, 20.19], [-5.58, 7.53, 31.0], [-2.76, 8.47, 30.61], [-4.64, 9.41, 28.8], [-3.7, 6.59, 28.8], [-5.58, 7.53, 26.67], [-2.77, 8.47, 26.69], [-4.63, 9.42, 24.61], [-3.68, 6.59, 24.6], [-5.6, 7.53, 22.53], [-2.75, 8.47, 22.7], [2.12, 5.82, 20.22], [-3.59, 7.26, 20.33]], "relaxed_positions_A": [[-1.87, 5.61, 7.72], [0.0, 7.49, 7.4], [-1.87, 7.5, 9.81], [0.0, 5.62, 9.81], [0.0, 7.5, 12.06], [-1.87, 5.62, 11.94], [0.01, 5.64, 14.2], [-1.89, 7.5, 14.2], [-1.87, 5.63, 16.34], [-0.0, 7.52, 16.41], [-1.86, 7.48, 18.47], [-0.02, 5.61, 18.48], [-1.87, 9.37, 7.72], [-3.75, 3.74, 7.4], [-5.62, 3.75, 9.81], [0.0, 9.37, 9.81], [-3.75, 3.75, 12.06], [-1.87, 9.37, 11.94], [0.0, 9.37, 14.21], [-5.62, 3.74, 14.19], [-1.88, 9.37, 16.37], [-3.74, 3.73, 16.4], [-5.6, 3.77, 18.43], [-3.72, 1.88, 18.72], [-5.62, 5.61, 7.72], [-3.75, 7.49, 7.4], [-5.62, 7.5, 9.81], [-3.75, 5.62, 9.81], [-3.75, 7.5, 12.06], [-5.62, 5.62, 11.94], [-3.75, 5.61, 14.2], [1.88, 3.75, 14.21], [-5.62, 5.62, 16.37], [-3.77, 7.49, 16.41], [-5.62, 7.49, 18.71], [-3.72, 5.63, 18.47], [1.88, 5.61, 7.72], [-3.75, 11.24, 7.4], [1.88, 7.5, 9.81], [-3.75, 9.37, 9.81], [-3.75, 11.25, 12.06], [1.88, 5.62, 11.94], [-3.76, 9.37, 14.19], [1.88, 7.51, 14.19], [1.88, 5.63, 16.37], [0.0, -0.0, 16.35], [1.86, 7.47, 18.43], [-3.73, 9.36, 18.44], [-1.87, 1.86, 7.72], [0.0, 3.74, 7.4], [-1.87, 3.75, 9.81], [0.0, 1.87, 9.81], [0.0, 3.75, 12.06], [-1.87, 1.87, 11.94], [0.01, 1.87, 14.19], [-1.86, 3.74, 14.2], [-1.87, 1.87, 16.37], [0.02, 3.75, 16.41], [-1.88, 3.77, 18.45], [-0.03, 1.88, 18.44], [-3.71, 1.9, 31.03], [-0.9, 2.83, 30.65], [-2.77, 3.77, 28.83], [-1.84, 0.96, 28.83], [-3.72, 1.89, 26.71], [-0.9, 2.83, 26.73], [-2.77, 3.79, 24.64], [-1.83, 0.94, 24.66], [-3.73, 1.89, 22.59], [-0.91, 2.84, 22.75], [-3.52, 3.92, 20.33], [-1.65, 1.57, 20.35], [-1.84, 5.65, 31.03], [0.98, 6.58, 30.65], [-0.9, 7.52, 28.83], [0.04, 4.71, 28.83], [-1.84, 5.64, 26.71], [0.97, 6.58, 26.73], [-0.92, 7.5, 24.64], [0.01, 4.72, 24.64], [-1.84, 5.63, 22.33], [0.96, 6.59, 22.75], [-0.2, 7.33, 20.33], [-0.17, 3.92, 20.32], [-7.46, 3.77, 31.03], [-4.65, 4.71, 30.65], [-6.52, 5.64, 28.83], [-5.59, 2.83, 28.83], [-7.47, 3.77, 26.71], [-4.65, 4.71, 26.73], [-6.54, 5.63, 24.65], [-5.61, 2.84, 24.65], [-7.46, 3.75, 22.38], [-4.64, 4.71, 22.74], [-5.85, 5.42, 20.3], [-2.04, 9.6, 20.29], [-5.59, 7.52, 31.03], [-2.77, 8.46, 30.65], [-4.65, 9.39, 28.83], [-3.71, 6.58, 28.83], [-5.59, 7.52, 26.71], [-2.78, 8.46, 26.73], [-4.64, 9.41, 24.65], [-3.7, 6.57, 24.64], [-5.6, 7.52, 22.58], [-2.78, 8.43, 22.74], [2.12, 5.81, 20.3], [-3.57, 7.29, 20.34]], "largest_force_eV_per_A": 0.025}, "run_times": ["structure search with the learned potential PET-MAD and D3 (108 atoms): 224 s on 16 vCPUs (AMD EPYC).", "r²SCAN+rVV10 relaxation of a slab in our DFT code, 5 runs (48 to 108 atoms): 53 to 343 s each on 16 vCPUs (AMD EPYC, Intel Xeon).", "r²SCAN+rVV10 single point of a slab in our DFT code, 5 runs (48 to 108 atoms): 44 to 402 s each on 16 vCPUs (AMD EPYC, Intel Xeon)."]}